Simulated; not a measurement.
{"formula": "Sr3MoO6", "space_group": "P2_1/c", "property": "point defect", "of": {"defect": "V on Mo's site"}, "method": {"name": "r²SCAN supercell at one k-point, searched from several starting structures in PBEsol, corrected for its size, and set against HSE06's band edges", "program": "VASP 6.6.1, with our DFT code for the band edges and the permittivity, and pydefect 0.10.1 for the correction", "known_error": "Twenty-nine levels of Ti to Cu, nearly all in tetrahedral semiconductors, were 0.2 eV from measured ones on average, but both in gaps of over 3.5 eV were 0.8 too high; formation energies were 0.5 eV off for Schottky and Frenkel pairs, nearly all in halides, and a like calculation of neutral oxygen vacancies was 0.8 eV off."}, "notes": ["Charges from +3 to −1 were calculated, in a supercell of 80 atoms whose images lie 11.6 Å apart. There, at one mean-value k-point, away from Γ, VASP relaxed 20 defect structures with PBEsol, and then, with r²SCAN, the best at each charge that the defect held. A relaxation stops, often at its first step in the second functional, once it is predicted to gain under 4 meV more in the first or 8 meV in the second, and that gain is counted. One that runs out of steps may have up to 50 meV left. The size correction (after Kumagai and Oba) uses a static permittivity of 21 to 29 by axis.", "This V has no valence electron left to give once the defect's charge is −1, so at +1 the further holes are on the host's atoms. Only the nearest neighbours are listed, so longer bonds may be left out.", "The remaining notes are on the crystal's structure and ground state.", "The gap in r²SCAN is typically 20 to 30% too narrow, by our tests."], "caution": "Some of these results are doubtful; see the notes after them.", "structure": {"cell": {"a": 5.809, "b": 6.07, "c": 10.154, "beta": 124.84}, "sites": [["Sr", "2a", 0, 0, 0], ["Sr", "4e", 0.2598, 0.0532, 0.7453], ["Mo", "2d", 0.5, 0, 0.5], ["O", "4e", 0.1805, 0.0465, 0.2828], ["O", "4e", 0.2752, 0.6727, 0.0449], ["O", "4e", 0.3989, 0.2369, 0.0646]], "relaxed_in": "r²SCAN", "starting_structure": "a calculated one from the Alexandria database"}, "values": {"stable_charges": null, "transition_levels": null}, "ground_state": {"method": "r²SCAN", "program": "our DFT code", "energy_above_hull_meV_per_atom": 13, "magnetic_order": "none"}, "notes_on_the_results": {"notes": ["The band edges are HSE06's, by our DFT code, 3.7 eV apart. Aligned by the mean electrostatic potential, HSE06's valence-band top lies 0.73 eV below r²SCAN's, and its conduction-band bottom 0.26 eV above r²SCAN's, whose gap is 2.70 eV with the supercell's settings. Unless it is said below, a deep level stays put while those edges move, so its depth changes by that edge's shift.", "The defect's levels aren't settled, since at a charge of +1 a run didn't finish or didn't settle, and at a charge of +3 and −1 the whole cell rearranged. Started from the same rearrangement, the perfect supercell gains nothing that matters in PBEsol, so the rearrangement is the defect's own, and reaches too far for this cell.", "The study goes on without counting those runs of the defect, so none of the numbers below is settled. That leaves no calculated state at a charge of −1, though one there may be stable. It may lie far lower, so any formation energy below may be far too high, and any charge beyond those that were calculated is a guess. As the Fermi level rises through the gap, the defect's charge goes from +2 to +1, then 0. (+2/+1) lies 0.73 eV above the valence-band top and 2.96 eV below the conduction-band bottom. (+1/0) lies 1.58 eV above the valence-band top and 2.12 eV below the conduction-band bottom.", "At a charge of 0, with one unpaired electron and 89% of the atoms' spin on two O, it has 6 O at 1.79 to 2.03 Å, where Mo had 6 O at 1.93 Å. At a charge of +1, it has 6 O at 1.75 to 2.13 Å, where Mo had 6 O at 1.93 Å, and lies 0.3 Å off the site, and one O atom has moved 0.9 Å off its site, and two O have formed a bond of 1.50 Å. At a charge of +2, with one unpaired electron and 67% of the atoms' spin on one O, it has 5 O at 1.71 to 2.06 Å, where Mo had 6 O at 1.93 Å (of which 1 O is now 2.15 Å away), and lies 0.4 Å off the site, and 2 O atoms have moved 0.6 to 0.8 Å off their sites, and two O have formed a bond of 1.45 Å.", "Formation energy, not settled: 2.61 eV with the Fermi level in mid-gap (0.30 eV at the valence-band top and 2.61 eV at the conduction-band bottom), under the conditions of growth that favour the defect most, with chemical potentials, counted from the elements at 0 K, of −8.64 eV for V and −7.45 eV for Mo, in equilibrium with O₂ gas at 1000 K and 1 bar, solid SrO from the Materials Project and solid Sr₃V₂O₈ from the Materials Project.", "At a charge of +3, +1 and −1 at least one starting structure didn't settle, or rearranged the whole cell, and is left out. Where V has a partly filled d or f shell, its levels are less sure, since r²SCAN misplaces such a shell.", "These further numbers aren't settled. States at a charge of +3 and −1 aren't counted, since the whole cell rearranged. If they are counted, then by r²SCAN's own states, at +3, +2, +1, 0 and −1, (+1/−1) lies 1.09 eV above the valence-band top, and the uncounted state at a charge of +3 misses being stable by 0.60 eV. A carrier in a wide orbital is counted from its band edge there, and moves with it from r²SCAN to HSE06. The energy of so spread a hole depends on the cell. At its one k-point, the perfect crystal's highest filled level lies 0.03 eV below the valence-band top. The formation energy in mid-gap is then 1.36 eV, under the conditions of growth that favour the defect most.", "The remaining notes are on the crystal's structure and ground state.", "The crystal lies 13 meV per atom above another structure of this formula, one built by analogy with a form of Sr₃WO₆, in space group P1."]}, "run_times": {"this_property": ["Our DFT code, r²SCAN single point (20 atoms, 36 k-points): 10 s on 4 vCPUs (AMD EPYC).", "Our DFT code, HSE06 single point with band energies (20 atoms, 36 k-points, bands at 5 k-points): 2.2 min on 16 vCPUs (AMD EPYC).", "Our DFT code, r²SCAN single point with band energies (20 atoms, 64 k-points, bands at 4 k-points): 16 s on 4 vCPUs (AMD EPYC).", "Our DFT code, r²SCAN DFPT Γ-point phonons, permittivity and Born charges with their ground state (20 atoms, 60 k-points, further k-points of its own for the field's response): 72 s on 16 vCPUs (AMD EPYC).", "pydefect, finite-size charge corrections, 22 runs: 2 to 3 s each on 4 vCPUs, summing to 55 s.", "Its runs, timed or not, include those on the perfect crystal, and any on an element, but not those behind its hull of competing phases."]}}